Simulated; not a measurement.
{"capacitor": "A film of polar (Pca2₁) HfO₂ (001), 8 cation planes thick, at the polar bulk's lattice, between Si-ended NiSi₂(001) electrodes", "model": "It's a periodic stack at 0 K, which starts as one domain with abrupt, coherent interfaces, though the search may move their outermost anions. One slab of the electrode joins the film's top to the next image's bottom, which shorts the capacitor. The cell's area is 26.2 Å², each plane has 2 of the film's cations, and the electrodes are strained onto it. Unless a change is named, the film starts stoichiometric, with each face ending in half of a plane of O, one for each outermost cation. Polarisation is counted from the cubic fluorite's, with every O kept between its two planes of cations.", "method": "Plane-wave PAW DFT in VASP 6.6.1 at 520 eV, with 6 irreducible k-points, Gaussian smearing of 0.15 eV and no spin. For each face the learned potential PET-MAD proposed structures, from a basin-hopping search of the registry and the outermost atoms' places, at one orientation of the electrode. Where it found several low ones, they were ranked by three DFT steps each, in a film of 6 cation planes whose middle was held as in the bulk. The whole stack's atoms and its third cell vector were then relaxed in r²SCAN+rVV10, with PET-MAD proposing the steps. Every other method is a single point on that structure. A barrier is the distance from the Fermi level to the film's band edge, extrapolated to its outermost cations along the straight line of the electrostatic potential at its middle's atoms, whose slope is the field. In a polar (001) fluorite that line is fitted with a tail from each face, which falls to 31% a plane, so its field is the one that the middle would have without the faces' distortions. r²SCAN+rVV10's edges are those of a crystal that repeats the film's middle, on a Γ-centred mesh and without spin–orbit coupling. Each other method's edges are those, moved by its difference from r²SCAN+rVV10 in the bulk. r²SCAN+rVV10, PBEsol, LDA and RPBE, whose gaps are too small, are each self-consistent in the whole stack. The values with HSE06's edges keep r²SCAN+rVV10's potential and Fermi level in the stack. The polarisation is the Berry phase of the crystal that repeats the middle, and the displacement field adds the electrons' response to the film's field, by PBEsol's optical permittivity. A layer's offset is null where it lacks a fifth or more of the bulk's anions. A contact is a pair within 1.2 times the sum of its covalent radii, and isn't a bond where anions lie between two metals.", "known_errors": "These ideal interfaces miss our marks against measured ones, which are rough, oxidised and full of defects. Our 52 barriers with HSE06's edges are a mean of 0.6 eV (28%) off, counting three that we couldn't calculate as wholly wrong, and their changes between electrodes 0.47 eV (94%), with 71% of signs right. In GaN the Fermi level always came out too near the valence band, by up to 1.2 eV. In our own tests, HSE06 in the whole stack differed from its edges alone by a mean of 0.15 eV, and by up to 0.7 (25%). An electrode twice as thick moved two stacks' barriers by up to 0.07 eV (3%), and Quantum ESPRESSO matched VASP's PBEsol barriers to a mean of 0.01 eV (under 1%). The barriers' changes on switching also miss our mark. Eight are a mean of 0.7 eV (130%) from measured ones, which is worse than guessing no change. SrRuO₃'s screening length on BaTiO₃ is 2.1 and 3.4 times two measured ones. An electrode twice as thick moved two stacks' changes by 0.05 eV (14 and 10%). Faces of nearly the same energy can have very different barriers, and the search can miss a lower one. Between HfO₂, Hf₀.₅Zr₀.₅O₂ and ZrO₂ on one electrode, beyond the usual shift between those films, 30% of the barriers differed by over 0.25 eV (14% of their mean), and the worst by 2.5 eV, which can reverse the change on switching. So such a difference may come from the face that was found, and not from the film or electrode.", "numerical_checks": "The relaxation took 5 DFT points, and left a largest force of 0.016 eV/Å. With the faces' tails fitted, r²SCAN+rVV10's voltage across the film, as the top's barrier less the bottom's, is -0.21 V, where a plain line gives -0.30. A single point with spin ended with no moment over 0.05 µB. A finer k-mesh moves PBEsol's barriers by up to 0.048 eV (1.1% of its gap), and the voltage across the film from -0.091 to -0.139 V (by 53%).", "doubts": ["The electrode is strained by up to 6.7%."], "the_film's_bulk": {"lattice": "stress-free", "atoms_in_its_cell": 12, "that_cell's_r²SCAN+rVV10_edges_A": [5.221, 5.012, 5.035], "angles_deg": [90.0, 90.0, 90.0], "gaps_eV": {"r²SCAN+rVV10": 4.95, "PBEsol": 4.36, "LDA": 4.28, "RPBE": 4.54, "TASK": 5.82, "HSE06": 6.12}, "the_polar_phase's_r²SCAN+rVV10_polarisation_across_the_film_uC_per_cm2": 54.8, "its_PBEsol_optical_permittivity": 5.0}, "the_electrodes": {"crystal": "fluorite-type NiSi₂", "face": "Si-ended NiSi₂(001)", "r²SCAN+rVV10_bulk_a_b_c_A": [5.373, 5.373, 5.373], "principal_strains_to_fit_the_film_percent": [-2.8, -6.7], "atomic_planes": 7, "atoms_in_its_first_plane": {"Si": 4}}, "on_switching": {"about": "The downward state is the upward one inverted. Each polarity has its own lowest interfaces, so these include any change in their bonding or registry, which a real electrode may not follow. The effective screening length is ε₀ times the barrier's change over the displacement field's, and is negative where that bonding outweighs the imperfect screening.", "either_electrode": {"electron_barrier_with_the_polarisation_pointing_away_less_towards_it_eV": {"r²SCAN+rVV10": 0.21, "PBEsol": 0.09, "LDA": 0.06, "RPBE": 0.12, "the_methods_agree_in_sign": "yes", "PBEsol_on_a_finer_k-mesh": 0.14}, "r²SCAN+rVV10_effective_screening_length_A": 0.017}}, "polarised_upwards": {"outcome": "It stays polar, with 97% of the bulk's polarisation across its middle.", "between_the_outermost_cation_planes_A": 17.62, "barriers_at_the_bottom_and_top_eV": {"HSE06's edges on r²SCAN+rVV10's line-up": {"for_electrons": [2.22, 2.01], "for_holes": [3.89, 4.1]}, "r²SCAN+rVV10": {"for_electrons": [1.8, 1.59], "for_holes": [3.14, 3.35]}, "PBEsol": {"for_electrons": [1.49, 1.4], "for_holes": [2.86, 2.95]}, "LDA": {"for_electrons": [1.4, 1.34], "for_holes": [2.86, 2.93]}, "RPBE": {"for_electrons": [1.65, 1.53], "for_holes": [2.88, 3.01]}, "PBEsol_on_a_finer_k-mesh": {"for_electrons": [1.49, 1.35], "for_holes": [2.86, 3.0]}}, "upward_field_in_the_film_MV_per_cm": {"r²SCAN+rVV10": -1.2, "PBEsol": -0.5, "LDA": -0.4, "RPBE": -0.7}, "r²SCAN+rVV10_in_the_middle": {"upward_polarisation_of_its_structure_at_no_field_uC_per_cm2": 53.5, "upward_displacement_field_uC_per_cm2": 52.9, "strain_across_the_film_percent": 0.0}, "r²SCAN+rVV10_cation_planes_from_the_bottom": {"height_A": [0.0, 2.5, 5.02, 7.54, 10.06, 12.58, 15.07, 17.62], "cations'_offset_above_their_layer's_anions_A": [null, 0.28, 0.28, 0.28, 0.28, 0.29, 0.28, null], "that_offset_in_the_bulk_A": [0.29, 0.29, 0.29, 0.29, 0.29, 0.29, 0.29, 0.29], "states_at_the_Fermi_level_per_eV_and_cation": [0.062, 0.0032, 0.00021, 2.4e-05, 7e-05, 0.00092, 0.011, 0.14], "cations'_mean_Bader_charge_e": [2.56, 2.66, 2.66, 2.66, 2.66, 2.66, 2.65, 2.32]}, "r²SCAN+rVV10_interfaces": {"bottom": {"outermost_cations_to_the_electrode's_first_plane_A": 2.83, "that_plane's_buckling_A": 0.11, "outermost_non-metals'_heights_beyond_those_cations_A": {"O": [1.22, 1.23]}, "contacts_from_the_film_to_the_electrode": [{"pair": "O–Si", "per_nm2": 7.6, "shortest_and_mean_A": [1.67, 1.67]}, {"pair": "Hf–Si", "per_nm2": 15.3, "shortest_and_mean_A": [2.98, 3.13]}], "Bader_charge_of_the_electrode's_nearer_half_e_per_nm2": 4.0, "outermost_non-metals'_mean_Bader_charges_e": {"O": -1.48}, "search": "PET-MAD relaxed 192 structures, and DFT tried 2. In J/m² over the chosen one they had 0.00, 0.08 in r²SCAN+rVV10, roughly, and 0.00, 0.15 on PET-MAD."}, "top": {"outermost_cations_to_the_electrode's_first_plane_A": 2.26, "that_plane's_buckling_A": 0.04, "outermost_non-metals'_heights_beyond_those_cations_A": {"O": [0.55, 0.55]}, "contacts_from_the_film_to_the_electrode": [{"pair": "O–Si", "per_nm2": 7.6, "shortest_and_mean_A": [1.74, 1.74]}, {"pair": "Hf–Si", "per_nm2": 30.6, "shortest_and_mean_A": [2.77, 2.9]}], "Bader_charge_of_the_electrode's_nearer_half_e_per_nm2": 1.52, "outermost_non-metals'_mean_Bader_charges_e": {"O": -1.48}, "search": "PET-MAD relaxed 192 structures, and DFT tried 2. In J/m² over the chosen one they had 0.00, 0.02 in r²SCAN+rVV10, roughly, and 0.00, 0.28 on PET-MAD."}}, "r²SCAN+rVV10_structure": {"formula": "O32Hf16Si16Ni6", "cell_A": [[0.0, 5.012, 0.0], [-5.221, 0.0, 0.0], [2.501, 0.011, 31.227]], "atoms_x_y_z_A": "Si -3.56 3.77 -5.62; Si -0.95 3.75 -5.60; Si -3.53 1.27 -5.57; Si -0.92 1.23 -5.56; Ni -4.85 2.54 -4.16; Ni -2.25 4.98 -4.16; Si -1.38 3.33 -2.88; Si -4.01 4.21 -2.87; Si -0.59 0.94 -2.78; Si -3.17 1.58 -2.77; O -1.34 3.59 -1.23; O -3.95 3.95 -1.22; Hf -2.79 2.63 0.00; Hf -0.18 4.91 0.00; O -4.50 1.61 0.67; O -1.89 0.92 0.68; O -3.86 3.97 1.25; O -1.25 3.56 1.25; Hf -2.44 4.94 2.50; Hf -5.05 2.59 2.50; O -3.30 1.62 3.20; O -0.69 0.90 3.20; O -4.00 3.97 3.76; O -1.39 3.56 3.76; Hf -2.79 2.61 5.02; Hf -0.18 4.93 5.02; O -4.54 1.62 5.71; O -1.93 0.90 5.71; O -1.23 3.56 6.28; O -3.84 3.97 6.29; Hf -2.44 4.93 7.54; Hf -5.05 2.60 7.54; O -3.30 1.63 8.23; O -0.69 0.89 8.23; O -4.00 3.97 8.80; O -1.38 3.56 8.80; Hf -2.79 2.60 10.06; Hf -0.18 4.93 10.06; O -4.55 1.63 10.74; O -1.94 0.89 10.74; O -3.84 3.97 11.33; O -1.23 3.56 11.33; Hf -2.43 4.92 12.58; Hf -5.04 2.61 12.58; O -3.27 1.64 13.23; O -0.66 0.88 13.23; O -3.98 3.98 13.85; O -1.37 3.55 13.85; Hf -2.79 2.57 15.07; Hf -0.18 4.96 15.07; O -4.56 1.67 15.71; O -1.95 0.85 15.71; O -1.25 3.53 16.40; O -3.86 4.00 16.40; Hf -2.37 4.82 17.62; Hf -4.98 2.72 17.62; O -0.87 1.09 18.17; O -3.48 1.43 18.17; Si -3.65 3.80 19.86; Si -1.04 3.74 19.86; Si -0.96 1.28 19.90; Si -3.58 1.25 19.90; Ni -2.35 2.52 21.27; Ni -4.96 0.01 21.28; Si -1.05 3.77 22.74; Si -3.66 3.77 22.74; Si -3.65 1.26 22.76; Si -1.03 1.26 22.76; Ni -4.95 2.51 24.18; Ni -2.35 0.01 24.18"}}, "notes_on_the_results": {"doubts": ["In this stack, the bottom electrode's plane 1, counted from the film, rearranged, with atoms 0.6 Å (rms) from its crystal's sites."]}, "run_times": ["r²SCAN+rVV10 relaxation of the film's bulk crystal in VASP (12 atoms): 678 s on 32 vCPUs (AMD EPYC).", "r²SCAN+rVV10, PBEsol, LDA, RPBE, TASK band edges of the film's bulk crystal in VASP (12 atoms): 100 s on 32 vCPUs (AMD EPYC).", "HSE06 band edges of the film's bulk crystal in VASP (12 atoms): 1,671 s on 32 vCPUs (AMD EPYC).", "r²SCAN+rVV10 Berry phases and PBEsol optical permittivity of the film's bulk crystal in VASP (12 atoms): 1,045 s on 32 vCPUs (AMD EPYC).", "r²SCAN+rVV10 relaxation of an electrode's bulk crystal in VASP (12 atoms): 1,356 s on 16 vCPUs (AMD EPYC).", "search for an interface's structure with the learned potential PET-MAD, 2 runs (46 atoms): 194 to 267 s each on 32 vCPUs (AMD EPYC, Intel Xeon).", "first relaxation of a capacitor with the learned potential PET-MAD, 4 runs (58 to 70 atoms): 19 to 24 s each on 8 vCPUs (AMD EPYC, Intel Xeon).", "r²SCAN+rVV10 relaxation of a capacitor in VASP, with steps from PET-MAD, 4 runs (58 to 70 atoms): 482 to 1,352 s each on 32 vCPUs (AMD EPYC, Intel Xeon).", "r²SCAN+rVV10 single point of a capacitor in VASP, with Bader charges by critic2 (70 atoms): 284 s on 32 vCPUs (AMD EPYC).", "PBEsol, LDA, RPBE single points of a capacitor in VASP (70 atoms): 344 s on 32 vCPUs (AMD EPYC).", "PBEsol single point of a capacitor in VASP (70 atoms): 284 s on 32 vCPUs (AMD EPYC).", "r²SCAN+rVV10 single point of a capacitor with spin in VASP (70 atoms): 694 s on 32 vCPUs (AMD EPYC).", "single points of a capacitor in VASP, with no result: 409 s on 32 vCPUs (Intel Xeon).", "r²SCAN+rVV10 band edges and Berry phase of a crystal that repeats the film's middle in VASP (12 atoms): 84 s on 32 vCPUs (AMD EPYC)."]}